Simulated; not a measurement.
{"formula": "TmCd3", "space_group": "Cmcm", "property": "surface energy and work function", "of": {"face": "(0 0 1)", "termination": "TmCd3, with TmCd3 at 2.39 Å beneath it as cut"}, "method": {"name": "r²SCAN on a slab", "program": "our DFT code", "known_error": "In our r²SCAN tests, work functions were 0.2 eV too low on average and up to 0.7 (37 faces of 16 crystals), and five elements' mean surface energies within 21% of measurement; compounds' are untested."}, "notes": ["The surface stress is rough: in our test on one face of a metal, it went from 0.8 to 1.9 N/m with the mesh and the thickness.", "The cut breaks 15.9 Cd–Cd (2.97 to 3.14 Å), 15.9 Tm–Cd (3.14 to 3.16 Å) and 2.6 Tm–Tm (3.70 Å) bonds per nm², for the two new faces together.", "The slab is bare and stoichiometric. A learned potential (PET-OMat) chose its cut and starting positions, from which r²SCAN relaxed it. A reconstruction may have been missed, and no other thickness was tried.", "The remaining notes are on the crystal's structure and ground state.", "Tm is calculated as trivalent, with its 4f electrons held in the core, so their moment and levels are left out. Its PAW file is pslibrary's, regenerated with an added f projector that was set by agreement with VASP."], "caution": "The crystal's structure or ground state is in some doubt; see the notes after the results.", "values": {"surface_energy_J_per_m2": 0.93, "work_function_eV": 3.9, "tensile_surface_stress_averaged_over_directions_N_per_m": 2.0, "outer_atoms_move_out_from_slab_middle_A": {"Tm": -0.06, "Cd": 0.14}}, "structure": {"cell": {"a": 7.092, "b": 10.674, "c": 4.785}, "sites": [["Tm", "4c", 0, 0.1325, 0.25], ["Cd", "4c", 0, 0.677, 0.25], ["Cd", "8g", 0.2149, 0.4047, 0.25]], "relaxed_in": "r²SCAN", "starting_structure": "a measured one from the Crystallography Open Database", "slab": {"atoms": 24, "thickness_A": 14.4, "surface_cell": {"a": 6.41, "b": 6.41, "gamma": 112.8}}}, "ground_state": {"method": "r²SCAN", "program": "our DFT code", "energy_above_hull_meV_per_atom": 0, "magnetic_order_without_4f_moments": "none"}, "notes_on_the_results": {"notes": ["The remaining notes are on the crystal's structure and ground state.", "Only estimates put some other structures of this formula higher, so one may still be lower. They rest on stored DFT results in VASP's r²SCAN, shifted by a fit to the scale of our DFT code's r²SCAN. Only the shift depends on structures that a learned potential relaxed."]}, "run_times": {"this_property": ["The learned potential PET-OMat, first guess at the structure, which DFT may not use (8 atoms): 9 s on 4 vCPUs (AMD EPYC).", "The learned potential PET-OMat, screening and relaxations of candidate slabs, 3 runs (at most 112 atoms): from 24 s (1 face) to 2.0 min (12 faces) on 16 vCPUs (AMD EPYC), summing to 3.1 min.", "Our DFT code, r²SCAN relaxation in a fixed cell, 4 runs (24 atoms, cell with vacuum): from 34 s to 47 s (both of those: 48 k-points, 4 steps) on 16 vCPUs (AMD EPYC), summing to 2.5 min.", "Our DFT code, r²SCAN single point, 7 runs: from 18 s (8 atoms, 1,134 k-points) to 51 s (24 atoms, 96 k-points, cell with vacuum) on 16 vCPUs (AMD EPYC), summing to 4.3 min.", "Together these used 2.7 vCPU-hours.", "These runs were for 4 cuts of its faces together."]}}